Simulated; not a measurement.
{"material": "amorphous SiO₂/largely crystalline HfO₂ with an oxide layer of 75% Tb and 25% Ca", "family": "dipole layers between amorphous silica and largely crystalline hafnia", "design": {"dopant": "Tb", "codopant": "Ca", "share": 25}, "added_cations_1e14_per_cm2": {"Ca": 1.81, "Tb": 5.44}, "method": "Learned potentials made this structure. NEP89 quenched the two films, and PET-MAD relaxed them, and then, with every mass set to 25 u, melted the middle of the stack at 5000 K, held it at 3200 K for 4.5 ps, cooled it to 1400 K in 9 ps and then to 100 K, and relaxed it. r²SCAN in our DFT code at 500 eV (PAW, Γ point, dipole correction) then relaxed it for up to 12 steps, towards 0.12 eV/Å. Atoms tagged 0 stayed where the potentials put them, and those tagged 2 moved as one body. The undoped stacks' and crystalline oxides' values were calculated beforehand in our DFT code, with the same PAW files. A threshold shift is the vacuum step of a blank, which is the same stack with a layer of HfO₂, less this stack's. The learned potential is poor for open 4f shells, so it melted Y in place of Tb, and only the DFT relaxation tells the two apart. There Tb is trivalent, with its 4f electrons held in the core, so their levels are left out of the gap.", "check_against_measurements": "This method missed its check: for six elements, differences between mean shifts were 0.32 V off, where 0.25 was allowed and predicting no change gives 0.44. That supports a large change's direction, and not its size. The other quantities are unchecked. No measured shift was compared for Ca. No measured shift was compared for Tb.", "limits": "There is no silicon channel, gate metal or fixed charge, and the layer was put at the interface by hand. The potentials have no explicit long-range electrostatics. PET-MAD's energies favour large dipoles more than r²SCAN's do, so it probably exaggerates differences between layers. The slab's free faces can set its gap. The melt's height is fixed by an assumed volume for each oxide, which the added thickness mostly repeats.", "note": "This is one small glass. Its step scatters from glass to glass by 0.6 to 1.2 V, depending on the layer, so only the mean of many is a prediction. A state's shares are as our DFT code divides it among the atoms, and another division would give other shares.", "caution": "Some of these results are doubtful; see the notes after them.", "zero_of_the_shifts": "The blank only adds HfO₂ to HfO₂, which should shift nothing, yet its vacuum step lies 0.26 ± 0.05 V from that of the stack with no layer, for an unknown cause. So the zero of these shifts is unsure by about that much, and those from the blank were mostly more negative than the measured ones.", "threshold_shift_of_all_cells_V": {"mean": -0.544, "standard_error": 0.074, "cells": 127, "mean_from_the_stack_with_no_layer": -0.282}, "r2SCAN": {"vacuum_step_hafnia_less_silica_eV": -0.864, "slab_gap_eV": 4.247, "highest_filled_state_shares": {"Si": 0.0, "O": 0.95, "Hf": 0.05, "Tb": 0.0, "Ca": 0.0}, "lowest_empty_state_shares": {"Si": 0.02, "O": 0.56, "Hf": 0.32, "Tb": 0.06, "Ca": 0.04}, "threshold_shift_V": -0.532, "largest_force_left_eV_per_angstrom": 0.367, "dopants": {"Ca": {"effective_coordination_number": 4.18, "oxygen_bond_angstrom": 2.406, "share_of_its_oxygens_on_Si": 0.5, "share_of_its_oxygens_on_Hf": 0.62}, "Tb": {"effective_coordination_number": 5.36, "oxygen_bond_angstrom": 2.272, "share_of_its_oxygens_on_Si": 0.57, "share_of_its_oxygens_on_Hf": 0.57}}, "Si_O_Si_bridges": 39, "oxygens_on_one_Si": 18, "O_O_bonds": 0}, "structure_from_the_learned_potentials": {"cell_angstrom": [10.5, 10.5, 29.0], "elements": "Si O O Si O O O O O O O O O O Si O O O O Si O Si O Si O O O Si O O Si O Si Si O O O O O Si O O Si Si Si Si Si O O O O O O Si Si O O O Si Si Si Si O O O O O O Si Si O O O O Hf O O Hf Hf O O Hf O O O O O Hf Hf O O Hf Hf O O Hf O O O O O Hf O O O Hf Hf Hf O O Hf O O O Hf O O O O O O O O Hf O Hf Hf Hf Hf O O O O O O O O Hf Hf Hf Hf O O O Tb O O O Tb O Tb Tb Ca O O O O O Ca O Tb O Tb", "tags": "1001111100110100100000001010110110011001000101000001100100111100111110012212212222211111122211212111212122211212122211221122112121112212122211111111111111111111111", "positions_angstrom": [[5.126, 4.827, 9.731], [6.033, 1.217, 6.276], [3.886, 8.082, 8.592], [10.198, 1.445, 14.38], [9.938, 1.124, 12.825], [10.376, 7.161, 11.543], [9.099, 0.574, 10.391], [6.356, 3.846, 10.078], [4.447, 2.524, 8.002], [1.002, 2.716, 5.239], [2.021, 3.32, 12.0], [8.116, 2.711, 11.717], [8.086, 0.843, 7.962], [1.447, 7.765, 9.686], [3.244, 1.565, 8.532], [6.092, 9.52, 7.808], [0.309, 2.948, 14.662], [9.304, 9.105, 8.01], [6.905, 5.936, 6.004], [1.547, 9.244, 5.843], [5.449, 5.414, 8.255], [9.769, 4.477, 8.472], [0.288, 3.91, 7.371], [2.596, 6.413, 5.966], [6.271, 8.361, 12.55], [10.462, 9.365, 5.564], [7.805, 8.992, 9.95], [6.982, 0.121, 6.978], [2.211, 5.995, 11.427], [3.686, 4.141, 9.979], [2.14, 1.703, 5.854], [8.132, 5.339, 11.25], [3.788, 6.403, 11.854], [4.805, 9.402, 8.779], [7.857, 9.764, 5.91], [8.902, 3.49, 9.384], [4.368, 10.186, 12.91], [8.753, 5.523, 7.781], [1.642, 5.239, 5.368], [3.248, 2.953, 11.056], [5.622, 3.816, 6.103], [9.032, 7.354, 5.947], [8.516, 5.862, 6.217], [8.046, 7.489, 16.649], [4.952, 2.414, 6.452], [8.603, 1.156, 11.841], [9.152, 8.893, 6.375], [4.192, 6.049, 5.946], [2.104, 0.169, 5.302], [2.278, 7.878, 5.261], [9.487, 4.816, 5.356], [2.792, 1.751, 10.049], [7.387, 0.475, 12.707], [5.515, 5.344, 6.619], [2.284, 7.912, 8.343], [5.168, 9.544, 10.365], [2.138, 6.531, 7.521], [2.01, 1.713, 7.49], [8.572, 10.134, 9.112], [0.022, 7.55, 13.184], [0.929, 6.467, 10.491], [7.884, 3.896, 10.614], [3.814, 0.082, 8.37], [1.738, 9.137, 7.446], [0.22, 5.36, 9.567], [3.959, 5.7, 13.293], [5.01, 6.101, 10.793], [4.561, 2.602, 11.903], [4.956, 9.05, 11.889], [0.465, 4.179, 5.781], [3.65, 2.209, 5.504], [0.262, 6.098, 13.886], [7.297, 10.045, 23.695], [2.049, 3.034, 23.712], [5.953, 8.21, 19.285], [2.05, 10.039, 23.7], [4.493, 6.531, 23.761], [2.16, 8.522, 19.54], [5.922, 3.034, 22.221], [9.737, 3.038, 23.758], [7.297, 3.041, 23.688], [0.677, 10.039, 22.228], [9.738, 6.541, 23.752], [9.002, 8.141, 13.333], [0.757, 4.756, 17.976], [8.692, 0.98, 18.168], [3.577, 1.794, 17.096], [2.15, 2.325, 15.859], [7.201, 4.756, 19.559], [2.049, 6.541, 23.711], [4.493, 3.029, 23.756], [0.679, 3.04, 22.237], [2.123, 4.679, 19.596], [8.433, 2.941, 19.787], [10.062, 4.789, 21.943], [2.602, 10.0, 14.059], [2.085, 8.287, 21.748], [0.953, 10.142, 20.12], [6.233, 10.062, 20.071], [3.198, 2.881, 19.787], [7.334, 8.288, 21.743], [10.254, 6.504, 18.306], [10.06, 8.29, 21.937], [0.664, 8.376, 18.033], [2.088, 4.791, 21.755], [8.592, 8.289, 23.325], [3.341, 1.282, 23.334], [7.225, 1.327, 19.592], [3.106, 10.279, 18.66], [7.335, 4.797, 21.739], [2.024, 1.302, 19.503], [4.492, 10.031, 23.759], [9.094, 5.187, 19.176], [9.738, 10.039, 23.751], [8.588, 1.289, 23.322], [7.332, 1.29, 21.737], [6.089, 1.473, 17.856], [7.874, 7.505, 18.276], [10.061, 1.292, 21.938], [4.806, 1.282, 21.937], [0.873, 1.724, 17.712], [6.358, 4.574, 17.744], [4.811, 4.785, 21.946], [3.341, 8.281, 23.334], [6.01, 3.022, 20.07], [4.599, 10.435, 16.981], [8.589, 4.789, 23.326], [7.356, 1.999, 16.306], [5.923, 10.035, 22.226], [0.723, 3.011, 20.055], [3.148, 1.449, 14.363], [3.981, 7.892, 19.369], [2.085, 1.294, 21.749], [4.809, 8.283, 21.943], [2.9, 4.063, 15.466], [7.299, 6.54, 23.704], [5.7, 8.923, 17.475], [0.68, 6.54, 22.234], [5.928, 6.535, 22.231], [3.344, 4.782, 23.339], [9.867, 3.163, 18.448], [6.153, 6.379, 20.132], [6.058, 0.422, 15.428], [1.137, 6.587, 19.956], [1.98, 4.693, 13.562], [8.811, 3.361, 16.732], [9.377, 6.492, 16.486], [1.199, 8.614, 13.51], [10.152, 10.216, 17.133], [3.703, 8.013, 11.944], [7.374, 9.341, 14.332], [4.664, 3.311, 18.28], [9.21, 4.81, 15.04], [6.941, 7.004, 15.565], [6.402, 3.19, 15.039], [3.376, 9.47, 15.708], [0.856, 0.471, 15.091], [8.866, 1.023, 15.241], [5.323, 5.304, 15.591], [3.514, 5.121, 18.395], [7.974, 7.47, 11.364], [8.585, 8.976, 16.187], [5.41, 1.69, 13.523]]}, "structure_after_r2SCAN": {"cell_angstrom": [10.5, 10.5, 29.0], "elements": "Si O O Si O O O O O O O O O O Si O O O O Si O Si O Si O O O Si O O Si O Si Si O O O O O Si O O Si Si Si Si Si O O O O O O Si Si O O O Si Si Si Si O O O O O O Si Si O O O O Hf O O Hf Hf O O Hf O O O O O Hf Hf O O Hf Hf O O Hf O O O O O Hf O O O Hf Hf Hf O O Hf O O O Hf O O O O O O O O Hf O Hf Hf Hf Hf O O O O O O O O Hf Hf Hf Hf O O O Tb O O O Tb O Tb Tb Ca O O O O O Ca O Tb O Tb", "tags": "1001111100110100100000001010110110011001000101000001100100111100111110012212212222211111122211212111212122211212122211221122112121112212122211111111111111111111111", "positions_angstrom": [[5.059, 4.815, 9.712], [6.033, 1.217, 6.276], [3.886, 8.082, 8.592], [10.175, 1.35, 14.25], [9.915, 1.064, 12.691], [10.301, 7.132, 11.472], [9.137, 0.574, 10.308], [6.286, 3.828, 10.082], [4.447, 2.524, 8.002], [1.002, 2.716, 5.239], [1.701, 3.4, 11.732], [7.989, 2.619, 11.668], [8.086, 0.843, 7.962], [1.43, 7.782, 9.674], [3.244, 1.565, 8.532], [6.092, 9.52, 7.808], [0.353, 2.832, 14.473], [9.304, 9.105, 8.01], [6.905, 5.936, 6.004], [1.547, 9.244, 5.843], [5.449, 5.414, 8.255], [9.769, 4.477, 8.472], [0.288, 3.91, 7.371], [2.596, 6.413, 5.966], [6.206, 8.305, 12.527], [10.462, 9.365, 5.564], [7.793, 9.002, 9.934], [6.982, 0.121, 6.978], [2.17, 6.012, 11.389], [3.584, 4.172, 9.855], [2.14, 1.703, 5.854], [8.057, 5.255, 11.385], [3.723, 6.434, 11.828], [4.805, 9.402, 8.779], [7.857, 9.764, 5.91], [8.865, 3.534, 9.404], [4.36, 10.24, 12.751], [8.753, 5.523, 7.781], [1.642, 5.239, 5.368], [3.061, 3.06, 10.984], [5.622, 3.816, 6.103], [9.032, 7.354, 5.947], [8.516, 5.862, 6.217], [7.91, 7.252, 16.415], [4.952, 2.414, 6.452], [8.576, 1.088, 11.749], [9.152, 8.893, 6.375], [4.192, 6.049, 5.946], [2.104, 0.169, 5.302], [2.278, 7.878, 5.261], [9.487, 4.816, 5.356], [2.832, 1.733, 10.06], [7.352, 0.366, 12.546], [5.515, 5.344, 6.619], [2.284, 7.912, 8.343], [5.215, 9.536, 10.332], [2.138, 6.531, 7.521], [2.01, 1.713, 7.49], [8.572, 10.128, 9.089], [-0.038, 7.496, 13.115], [0.894, 6.477, 10.454], [7.819, 3.868, 10.629], [3.814, 0.082, 8.37], [1.738, 9.137, 7.446], [0.211, 5.368, 9.529], [3.851, 5.768, 13.28], [4.948, 6.072, 10.792], [4.275, 2.936, 12.023], [4.943, 9.043, 11.838], [0.465, 4.179, 5.781], [3.65, 2.209, 5.504], [0.155, 6.023, 13.783], [7.279, 9.909, 23.319], [2.031, 2.898, 23.336], [5.843, 8.045, 18.957], [2.031, 9.903, 23.324], [4.474, 6.395, 23.385], [2.121, 8.371, 19.182], [5.903, 2.898, 21.845], [9.718, 2.902, 23.382], [7.278, 2.906, 23.312], [0.658, 9.904, 21.852], [9.72, 6.405, 23.376], [8.962, 8.123, 13.275], [0.936, 4.455, 17.542], [8.737, 0.962, 17.923], [3.466, 1.652, 16.987], [2.118, 2.266, 15.676], [7.292, 4.746, 19.134], [2.031, 6.405, 23.335], [4.474, 2.893, 23.38], [0.66, 2.905, 21.861], [2.187, 4.517, 19.284], [8.408, 2.921, 19.432], [10.044, 4.653, 21.567], [2.574, 9.938, 13.866], [2.067, 8.151, 21.373], [0.904, 10.027, 19.696], [6.207, 9.934, 19.699], [3.23, 2.76, 19.512], [7.315, 8.153, 21.368], [10.512, 6.207, 17.778], [10.042, 8.154, 21.561], [0.738, 8.159, 17.614], [2.07, 4.656, 21.38], [8.573, 8.153, 22.95], [3.323, 1.146, 22.958], [7.208, 1.241, 19.278], [3.157, 10.1, 18.406], [7.317, 4.661, 21.364], [2.082, 1.166, 19.14], [4.474, 9.896, 23.383], [9.225, 5.115, 18.742], [9.72, 9.904, 23.376], [8.57, 1.153, 22.947], [7.314, 1.154, 21.361], [6.075, 1.346, 17.559], [7.44, 7.008, 17.943], [10.042, 1.156, 21.563], [4.787, 1.146, 21.561], [0.858, 1.547, 17.42], [6.584, 4.137, 17.306], [4.792, 4.65, 21.57], [3.323, 8.145, 22.958], [6.017, 2.933, 19.728], [4.605, 10.368, 16.717], [8.57, 4.653, 22.95], [7.332, 2.135, 16.087], [5.904, 9.899, 21.85], [0.741, 2.884, 19.702], [3.092, 1.372, 14.208], [3.904, 7.684, 18.962], [2.067, 1.158, 21.373], [4.791, 8.147, 21.567], [2.992, 3.95, 15.274], [7.28, 6.404, 23.329], [5.685, 8.837, 17.141], [0.661, 6.404, 21.858], [5.909, 6.4, 21.855], [3.326, 4.646, 22.963], [9.878, 2.982, 18.12], [6.028, 6.186, 19.796], [5.992, 0.496, 15.174], [1.146, 6.411, 19.57], [1.863, 4.612, 13.452], [8.944, 3.301, 16.352], [9.274, 6.341, 16.226], [1.173, 8.512, 13.397], [10.14, 10.061, 16.926], [3.655, 8.047, 11.875], [7.304, 9.324, 14.296], [4.689, 3.208, 17.972], [8.808, 4.815, 14.629], [6.926, 6.818, 15.197], [6.531, 3.232, 14.638], [3.405, 9.357, 15.446], [0.805, 0.327, 14.917], [8.813, 0.934, 15.076], [5.143, 5.242, 15.164], [3.586, 5.035, 18.112], [7.918, 7.441, 11.345], [8.44, 8.798, 16.181], [5.452, 1.711, 13.264]]}, "notes_on_the_results": {"known_limit": "Where our DFT code holds a lanthanide's 4f shell in the core, it uses pslibrary's PAW files with an added f projector. That projector was set by agreement with VASP, so a repeat in VASP isn't wholly independent. "}, "run_times": ["melt and quench of 2 cells with the learned potential PET-MAD, 64 runs (163 atoms): 2,043 to 5,479 s each on 4 vCPUs (AMD EPYC, Intel Xeon).", "r²SCAN relaxation in our DFT code, 127 runs (163 atoms): 131 to 1,026 s each on 16 vCPUs (AMD EPYC, Intel Xeon).", "HSE06 single point in our DFT code, 4 runs (163 atoms): 568 to 912 s each on 16 vCPUs (AMD EPYC, Intel Xeon)."]}